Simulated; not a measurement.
{"formula": "Li2Tl2NpSe4", "space_group": "C2/m", "property": "magnetic ground state among collinear orders", "method": {"name": "r²SCAN+rVV10", "program": "dft", "known_error": "On compounds of Ce, Yb and the actinides in our tests, it told rightly whether a magnet has a net moment or is an antiferromagnet in 29 of 41, and gave moments to 30 of 43 that have no magnetic order."}, "notes": ["The moments are spins alone, and a site's is that within a sphere whose radius is about 0.4 of its atom's shortest bond.", "A label such as Se1 counts that element's sites, in the structure's order.", "The values with spin–orbit coupling rest on a further run, with no atom moved and the spins started along c. All the others leave it out. A small change in an actinide's spin doesn't show that the coupling matters little.", "A partly filled 5f shell has several states in r²SCAN, and a calculation can end in one that is up to 0.1 eV per atom above the lowest, with another gap and another ranking of the magnetic orders.", "The moments on neptunium are the spins alone, without the orbital moment, which opposes the spin and is usually as large or larger. The real moments on neptunium, and their order, may be quite different, or they may vanish.", "r²SCAN puts the filled 5f levels of neptunium too high and the empty ones too low, so the real gap may be much wider than r²SCAN's.", "The ground state's two gaps alone don't show whether spin–orbit coupling has inverted the bands.", "With spin–orbit coupling a gap in r²SCAN+rVV10 is usually too narrow, unless the bands are inverted, so it needn't be nearer the real one than the gap without."], "caution": "Some of these results are doubtful; see the notes after them.", "values": {"magnetic_order": "antiferromagnetic", "kind_of_order_is_decided_in_this_method": true, "net_moment_μB_per_formula_unit": 0.0, "site_moments_μB": {"Np": [3.07, -3.07], "Se1": [0.03, -0.03], "Se2": [0.05, -0.05]}, "with_spin_orbit": {"sizes_of_spin_moments_μB": {"Np": 2.89}}, "without_it_on_the_same_k_points": {"sizes_of_spin_moments_μB": {"Np": 3.07}}, "list_of_orders": [{"order": "the ground state's order (spins opposed in none of the Np–Np pairs at 4.22 Å, all at 7.64 Å and none at 7.92 Å)", "energy_meV_per_magnetic_atom": -0.6}, {"order": "spins opposed in none of the Np–Np pairs at 4.22 Å, none at 7.64 Å and all at 7.92 Å", "energy_meV_per_magnetic_atom": -0.1}, {"order": "parallel spins", "energy_meV_per_magnetic_atom": 0}, {"order": "spins opposed in none of the Np–Np pairs at 4.22 Å, all at 7.64 Å and all at 7.92 Å", "energy_meV_per_magnetic_atom": 0.6}, {"order": "spins opposed in all of the Np–Np pairs at 4.22 Å, all at 7.64 Å and half at 7.92 Å", "energy_meV_per_magnetic_atom": 1.7}]}, "structure": {"cell": {"a": 15.271, "b": 4.216, "c": 7.638, "beta": 110.96}, "sites": [["Li", "4i", 0.3165, 0, 0.0108], ["Tl", "4i", 0.139, 0, 0.5603], ["Np", "2a", 0, 0, 0], ["Se", "4i", 0.1978, 0, 0.181], ["Se", "4i", 0.4843, 0, 0.2369]], "relaxed_in": "r²SCAN+rVV10", "starting_structure": "a calculated one from the Alexandria database"}, "ground_state": {"method": "r²SCAN+rVV10", "program": "dft", "energy_above_hull_meV_per_atom": 20}, "notes_on_the_results": {"notes": ["By their coarse meshes of k-points, the list's energies can be several meV off.", "Spins are parallel out to 4.22 Å, and opposed in all of the Np–Np pairs at 7.64 Å and in none at 7.92 Å. The spins form alternating (001) layers, 7.1 Å apart.", "This is the lowest state found from seven collinear starts. The list's distances and energies, per Np, are from rougher runs with fewer k-points, on the structure relaxed from parallel spins. With the full k-points, and relaxed only where that promised a gain, this state lies 0.6 meV per Np below parallel spins. Relaxing this order promised next to no gain, so its structure is the one to which the parallel start relaxed. The list leaves out further states, from +0.7 up."]}}